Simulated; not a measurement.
{"formula": "HfRhIrSn", "space_group": "F-43m", "property": "orbital make-up of the electronic states", "method": {"name": "r²SCAN, with Löwdin's projections of the states", "program": "our DFT code", "known_error": "In our tests on 61 crystals, our DFT code and VASP agreed within 0.05 eV on a centre and 1 point on a share nine times in ten, but another choice of orbitals often changes a share by 10 to 60% of itself, and typically moves a centre by 0.1 eV, or by 0.3 for an early metal's d and 0.7 for a metal's p."}, "notes": ["Our DFT code projects the states on free atoms' orbitals, made orthogonal by Löwdin's method, and our own script averages over energy, so counts and shares are approximate.", "A shell's centre is the mean energy of the middle 80% of its filled states, over all its element's atoms, and its marks are the means around their 10% and 90% points. Its count includes its share of the bonds, so a formally empty shell has one too.", "Energies are from the Fermi level, and states are counted down to −12 eV, or −17 for Hf 5d, Sn 5s and Sn 5p. A shell may have gaps between its marks, so its centre is a mean and needn't be a level. Weight in a distant band can pull a mark far out, and the centre too.", "Densities of states are of both spins, and are converged to about 5%, except beside narrow peaks and in dips. Those at the Fermi level are averaged over about 0.1 eV, so beside a steep edge they take in its tail.", "The rest of the states lies in shells that aren't named, such as most elements' outer s, or in no orbital, as between the atoms. Most metals' empty p shells aren't projected on, so their neighbours' counts and shares take in part of that weight.", "These states are calculated without spin–orbit coupling, which would split Hf 5d, Ir 5d and Sn 5p.", "The remaining notes are on the crystal's structure and ground state.", "The magnetic orders were compared without spin–orbit coupling, which is strong on Rh, and can change which is lowest."], "caution": "The crystal's structure or ground state is in some doubt; see the notes after the results.", "values": {"filled_shells": {"Hf 5d": {"electrons_per_atom": 2.9, "centre_eV": -3.79, "lower_mark_eV": -7.0, "upper_mark_eV": -1.4}, "Rh 4d": {"electrons_per_atom": 8.5, "centre_eV": -3.09, "lower_mark_eV": -5.1, "upper_mark_eV": -1.2}, "Ir 5d": {"electrons_per_atom": 8.1, "centre_eV": -3.51, "lower_mark_eV": -5.4, "upper_mark_eV": -1.6}, "Sn 5s": {"electrons_per_atom": 1.3, "centre_eV": -9.34, "lower_mark_eV": -10.5, "upper_mark_eV": -4.2}, "Sn 5p": {"electrons_per_atom": 2.8, "centre_eV": -4.83, "lower_mark_eV": -6.9, "upper_mark_eV": -1.6}}, "states_at_the_fermi_level_per_eV_per_atom": 0.44, "mean_states_per_eV_per_atom_in_ranges_from_the_fermi_level": {"−1.5 to 0 eV": 0.36, "−0.3 to 0 eV": 0.33, "0 to 0.3 eV": 0.68, "0 to 1.5 eV": 0.52}, "shares_at_the_fermi_level_percent": {"Rh 4d": 34, "Ir 5d": 29, "Hf 5d": 13, "Sn 5p": 13, "Sn 5s": 2, "the rest": 8}, "states_at_the_fermi_level_per_eV_per_atom_of_its_element": {"Hf 5d": 0.23, "Rh 4d": 0.59, "Ir 5d": 0.51, "Sn 5s": 0.042, "Sn 5p": 0.22}}, "structure": {"cell": {"a": 6.478}, "sites": [["Hf", "4a", 0, 0, 0], ["Rh", "4c", 0.25, 0.25, 0.25], ["Ir", "4d", 0.75, 0.75, 0.75], ["Sn", "4b", 0.5, 0.5, 0.5]], "relaxed_in": "r²SCAN", "starting_structure": "a calculated one from the Alexandria database"}, "ground_state": {"method": "r²SCAN", "program": "our DFT code", "energy_above_hull_meV_per_atom": 120, "magnetic_order": "antiferromagnetic"}, "notes_on_the_results": {"notes": ["Within 1.5 eV of the Fermi level the density of states, per eV and atom and averaged over about 0.1 eV, is highest (1.36) at −0.45 eV. It stays above half of that from −0.58 to −0.28 eV. Within 1.5 eV of the Fermi level it is lowest (0.032) at −0.90 eV.", "The remaining notes are on the crystal's structure and ground state.", "DFT often gives a metal weak moments that the real one lacks, so this one's may not be real."]}, "run_times": {"this_property": ["Our DFT code, r²SCAN single point with density of states (8 atoms, 9×9×9 k-mesh, 17×17×17 k-mesh for the density of states, spin-polarised): 3.5 min on 16 vCPUs (Intel Xeon)."]}}